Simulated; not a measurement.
{"formula": "MgTa2O6", "space_group": "P4_2/mnm", "property": "relaxed structure and ground state", "method": {"name": "RPBE", "program": "dft", "in_general": "The crystal is relaxed with density functional theory in a plane-wave PAW code, using RPBE, a GGA functional, with spin. DFT starts from a learned potential's guess (PET-MAD or PET-OMat) where that lies near the starting structure, and from the starting structure too where the guess goes far. A few collinear magnetic orders are tried wherever a moment survives, and the relaxation keeps the starting symmetry unless such an order lowers it. All this is at 0 K, for perfectly ordered crystals, without zero-point energy, spin–orbit coupling, a Hubbard U or long-range dispersion forces."}, "structure": {"cell": {"a": 4.815, "c": 9.306}, "sites": [["Mg", "2a", 0, 0, 0], ["Ta", "4e", 0, 0, 0.3318], ["O", "4f", 0.3128, 0.3128, 0], ["O", "8j", 0.2968, 0.2968, 0.3226]], "relaxed_in": "RPBE", "starting_structure": "a measured one from the Crystallography Open Database", "before_relaxation": {"space_group": "P4_2/mnm", "cell": {"a": 4.719, "c": 9.2}, "sites": [["Mg", "2a", 0, 0, 0], ["Ta", "4e", 0, 0, 0.3319], ["O", "4f", 0.308, 0.308, 0], ["O", "8j", 0.297, 0.297, 0.323]]}}, "values": {"volume_Å3_per_atom": 11.98, "density_g_per_cm3": 7.42, "formation_energy_eV_per_atom": -2.697, "band_gap_eV": 2.89, "least_direct_gap_eV": 2.91, "magnetic_order": "none"}, "measured": ["Measured at an unlisted temperature: a = 4.719 Å and c = 9.200 Å (Journal of Solid State Chemistry 142, 263, 1999; COD 2002433). The relaxed volume is 5.3% larger. In the measured cell, the relaxed fractional coordinates put every atom within 0.04 Å of its measured place."], "notes_on_the_results": {"notes": ["Relaxed MgTa₂O₆: space group P4_2/mnm, 18 atoms in the primitive cell, 11.98 Å³ per atom, 7.42 g/cm³", "Neighbours: Mg has 6 O (2 at 2.13 and 4 at 2.15 Å) [MgO₆ octahedron, angles 80 to 100°]. Ta has 6 O (2 at 1.99 and 4 at 2.02 Å) [TaO₆ octahedron, angles 78 to 97°]. O1 has 2 Ta at 2.02 Å and 1 Mg at 2.13 Å. O2 has 2 Ta at 1.99 and 2.02 Å and 1 Mg at 2.15 Å. The shortest Mg–Ta distance is 3.09 Å and Ta–Ta 3.13 Å.", "Formation energy: −2.697 eV per atom, from hcp Mg (space group P6_3/mmc), bcc Ta (space group Im-3m) and O₂ molecules.", "Magnetism: no moments survive from a start with parallel spins.", "Band gap (RPBE): 2.89 eV, indirect, from Γ to a point near k = (0.17, 0, 0). At their nearest, the two edges' k-points lie 0.22 Å⁻¹ apart. The least direct gap is 2.91 eV, at Γ. Here k is in the reciprocal axes of the conventional cell."]}, "run_times": {"this_calculation": ["RPBE single point, 2 runs (18 atoms): 10 s (192 k-points) and 11 s (75 k-points, spin-polarised) on 4 vCPUs.", "RPBE relaxation (18 atoms, 75 k-points, 7 steps): 11 s on 4 vCPUs (Intel Xeon).", "RPBE single point with band energies, 2 runs (18 atoms, 75 k-points): 6 s (bands at 10 k-points) and 11 s (bands at 46 k-points) on 4 vCPUs.", "Together these used 3.3 vCPU-minutes."]}}